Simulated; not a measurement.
{"formula": "Co3Al", "space_group": "Fm-3m", "property": "Bader charges", "method": {"name": "r²SCAN, with Bader's analysis of the density", "program": "our DFT code", "known_error": "In our tests on over 100 crystals, our DFT code's and VASP's mean charges of an element differed by 0.01 e in the median, and by about 0.3 e at most, in perchlorates, where our DFT code's match a calculation with all the electrons."}, "notes": ["Sites are numbered by element in the order of the structure's list, and are given only where an element's atoms differ by 0.05 e or more.", "A Bader charge is not an oxidation state: in a salt it's usually smaller, and in an alloy it also counts how the atoms share the space.", "Our own script averages the atoms' charges, and gives any maximum of the density on a bond between two like atoms of a non-metal or metalloid to those atoms.", "Electrons between the atoms, as in an electride, count as an atom's unless the density has a maximum there.", "The remaining notes are on the crystal's structure and ground state.", "r²SCAN puts the magnetic metals Cr, Fe and Co too low in energy beside many of their compounds, so one that has been made can seem unstable, most of all where that element is among its competing phases.", "r²SCAN can give a metal moments that are too large, or that the real one lacks, and can choose the wrong order."], "caution": "The crystal's structure or ground state is in some doubt; see the notes after the results.", "values": {"mean_charges_e": {"Co": -0.64, "Al": 1.93}, "charges_of_unlike_sites_e": {"Co1": -0.08, "Co2": -0.92}, "mean_basin_volumes_Å3": {"Co": 13.3, "Al": 5.3}}, "structure": {"cell": {"a": 5.656}, "sites": [["Co", "4a", 0, 0, 0], ["Co", "8c", 0.25, 0.25, 0.25], ["Al", "4b", 0.5, 0.5, 0.5]], "relaxed_in": "r²SCAN", "starting_structure": "a calculated one from the Alexandria database"}, "ground_state": {"method": "r²SCAN", "program": "our DFT code", "energy_above_hull_meV_per_atom": 43, "magnetic_order": "ferromagnetic"}, "notes_on_the_results": {"notes": ["The remaining notes are on the crystal's structure and ground state.", "Learned potentials relaxed some other structures of this formula and put them higher, and DFT didn't calculate them, so one may still be lower."]}, "run_times": {"this_property": ["Our DFT code, r²SCAN single point with Bader charges (4 atoms, 17×17×17 k-mesh, spin-polarised): 25 s on 4 vCPUs (AMD EPYC)."]}}